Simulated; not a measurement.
{"formula": "Ba5NbN5", "space_group": "Pbcm", "property": "band gap under pressure", "method": {"name": "r²SCAN, from cells of slightly less and more volume with the shape and atoms relaxed, at 0 K", "program": "dft", "known_error": "In our tests of r²SCAN on nine mostly stiff crystals without moments, the gap's dE/d ln V was on average 1.0 eV from the measured one and its dE/dP 7 meV per GPa, though a soft crystal's error per GPa can be many times that."}, "notes": ["The remaining notes are on the crystal's structure and ground state.", "The gap in r²SCAN is typically 20 to 30% too narrow, by our tests."], "caution": "Some of these results are doubtful; see the notes after them.", "values": {"gap_slope_with_pressure_meV_per_GPa": 5.3, "gap_slope_with_log_volume_eV": -0.35, "least_direct_gap_slope_with_log_volume_eV": -1.03, "hydrostatic_bulk_modulus_GPa": 66.3}, "structure": {"cell": {"a": 6.752, "b": 18.856, "c": 7.676}, "sites": [["Ba", "4c", 0.0381, 0.25, 0], ["Ba", "4d", 0.1914, 0.0793, 0.25], ["Ba", "4d", 0.4943, 0.2342, 0.25], ["Ba", "8e", 0.278, 0.5728, 0.0077], ["Nb", "4d", 0.2846, 0.409, 0.25], ["N", "4d", 0.0216, 0.4553, 0.25], ["N", "4d", 0.1563, 0.6825, 0.25], ["N", "4d", 0.4808, 0.485, 0.25], ["N", "8e", 0.3467, 0.1491, 0.5421]], "relaxed_in": "r²SCAN", "starting_structure": "a guess, made by putting other elements into another crystal's structure, and relaxing or resizing it with learned potentials"}, "ground_state": {"method": "r²SCAN", "program": "dft", "energy_above_hull_meV_per_atom": 2, "band_gap_eV": 1.35, "magnetic_order": "none"}, "notes_on_the_results": {"notes": ["With 2% less and more volume (steps of 0.02 in ln V), and the shape and atoms relaxed, the pressure changes by +1.39 and −1.26 GPa, which is a bulk modulus of 66.3 GPa. Each 1% of volume changes a by 0.31%, b by 0.33% and c by 0.36%.", "The r²SCAN gap changes by +5 meV when squeezed and by −9 meV when stretched, so dE/d ln V is −0.35 eV and dE/dP is 5.3 meV per GPa. The two sides differ, so that slope is rough.", "The least direct gap changes by +20 meV when squeezed and by −22 meV when stretched, so its dE/d ln V is −1.03 eV and its dE/dP is 15.6 meV per GPa.", "A slope of under 1 eV in the volume is within the method's error, so even its sign is unsure."]}, "run_times": {"this_property": ["r²SCAN relaxation in a fixed cell, 6 runs (44 atoms, 40 k-points): from 54 s (3 steps) to 1.7 min (6 steps) on 16 vCPUs (Intel Xeon), summing to 7.6 min.", "r²SCAN single point with band energies, 3 runs (44 atoms, 12 k-points, bands at 32 k-points): 32 to 42 s each on 16 vCPUs (Intel Xeon), summing to 1.9 min.", "Together these used 2.5 vCPU-hours."]}}